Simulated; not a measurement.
{"formula": "YBi2ScO6", "space_group": "R3", "property": "surface energy and band edges", "of": {"face": "(0 0 0 1)", "terminations": ["Bi, with 3 O at 0.88 Å beneath it as cut", "Sc, with 3 O at 0.87 Å beneath it as cut"]}, "method": {"name": "r²SCAN on a slab", "program": "dft"}, "notes": ["The cut breaks 9.9 Bi–O (2.26 Å) and 9.9 Sc–O (2.20 Å) bonds per nm², for the two new faces together.", "The slab's two sides differ, so its energy and stress are their means, and any pair of numbers is in the order of the terminations.", "The slab is bare and stoichiometric. A learned potential (PET-OMat) chose its cut.", "The values leave out spin–orbit coupling.", "The remaining notes are on the crystal's structure and ground state.", "With spin–orbit coupling a gap in r²SCAN is usually too narrow, so it needn't be nearer the real one than the gap without."], "caution": "Some of these results are doubtful; see the notes after them.", "structure": {"cell": {"a": 5.905, "c": 14.752}, "sites": [["Y", "3a", 0, 0, 0], ["Bi", "3a", 0, 0, 0.2152], ["Bi", "3a", 0, 0, 0.7145], ["Sc", "3a", 0, 0, 0.5038], ["O", "9b", 0.0225, 0.4264, 0.7781], ["O", "9b", 0.0486, 0.7603, 0.6078]], "relaxed_in": "r²SCAN", "starting_structure": "a calculated one from the Alexandria database", "slab": {"atoms": 50, "thickness_A": 24.6, "surface_cell": {"a": 5.9, "b": 5.9, "gamma": 120.0}}}, "values": {"mean_surface_energy_J_per_m2": null, "ionisation_energy_eV": null, "electron_affinity_eV": null}, "ground_state": {"method": "r²SCAN", "program": "dft", "energy_above_hull_meV_per_atom": 65, "magnetic_order": "none"}, "notes_on_the_results": {"notes": ["As cut, the slab has an electric field inside, from a polar cut or from charge that passes between its sides, and it wasn't relaxed. Another termination of this face needn't have one. Such a field tilts a slab's levels, and makes its energy depend on its thickness. So its figures are unreliable, and none is given as a value.", "The remaining notes are on the crystal's structure and ground state.", "Without spin–orbit coupling, a wide gap in r²SCAN of an oxide of Bi is typically within about 10% of the measured edge of absorption."], "on_the_method": {"known_error": "None applies, since it gives no value."}}, "run_times": {"this_property": ["The learned potential PET-OMat, first guess at the structure, which DFT may not use (10 atoms): 11 s on 4 vCPUs (Intel Xeon).", "The learned potential PET-OMat, screening and relaxations of candidate slabs, 6 runs (at most 128 atoms): from 82 s (1 face) to 8.0 min (14 faces) on 16 vCPUs, summing to 21 min.", "r²SCAN single point, 26 runs: from 9 s (20 atoms, 54 k-points) to 6.4 min (120 atoms, 35 k-points, cell with vacuum) on 16 vCPUs (AMD EPYC), summing to 37 min.", "r²SCAN single point, 6 runs (10 atoms): from 8 s (80 k-points) to 15 s (108 k-points) on 4 vCPUs (AMD EPYC), summing to 61 s.", "r²SCAN relaxation in a fixed cell, 2 runs (6 k-points, cell with vacuum): 30 s (40 atoms, 9 steps) and 39 s (60 atoms, 7 steps) on 16 vCPUs (AMD EPYC).", "r²SCAN single point with band energies (60 atoms, 12 k-points, bands at 29 k-points, cell with vacuum): 85 s on 16 vCPUs (AMD EPYC).", "r²SCAN single point with band energies, 2 runs (10 atoms, bands at 1 k-point): 4 s (50 k-points) and 4 s (4×4×4 k-mesh) on 4 vCPUs (AMD EPYC).", "HSE06 single point with band energies (10 atoms, 50 k-points, bands at 2 k-points): 20 s on 16 vCPUs (AMD EPYC).", "HSE06 single point (40 atoms, 6 k-points, cell with vacuum): 2.5 min on 16 vCPUs (AMD EPYC).", "Together these used 17 vCPU-hours.", "These runs were for 8 cuts of its faces together."]}}